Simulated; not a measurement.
{"formula": "Ba3CaRhO6", "space_group": "R-3c", "property": "lattice thermal conductivity", "of": {"temperature_K": 300}, "method": {"name": "the phonons' Boltzmann equation with three-phonon, four-phonon and isotope scattering but none by spins, and wave-like tunnelling between branches, on forces from r²SCAN", "program": "The DFT code, phono3py 4.13 and FourPhonon 1.3, with our own scripts for the force constants", "known_error": "Our test against measurement left out runs that failed such a check."}, "notes": ["The crystal is taken as perfectly ordered, and any mixing of its elements on one kind of site, as in a solid solution, would usually lower the conductivity, and greatly if their masses differ widely.", "Wavevectors q are in the reciprocal axes of the conventional cell.", "The remaining notes are on the crystal's structure and ground state.", "r²SCAN can choose the wrong magnetic order, or give one to a crystal that really has none."], "caution": "Some of these results are doubtful; see the notes after them.", "values": {"conductivity_W_per_m_K": null}, "structure": {"cell": {"a": 10.241, "c": 11.7}, "sites": [["Ba", "18e", 0.3634, 0, 0.25], ["Ca", "6a", 0, 0, 0.25], ["Rh", "6b", 0, 0, 0], ["O", "36f", 0.0186, 0.168, 0.3943]], "relaxed_in": "r²SCAN", "starting_structure": "a guess, made by putting other elements into another crystal's structure, and relaxing or resizing it with learned potentials"}, "ground_state": {"method": "r²SCAN", "program": "dft", "energy_above_hull_meV_per_atom": 0, "magnetic_order": "ferromagnetic", "kind_of_order_is_decided_in_this_method": false}, "notes_on_the_results": {"notes": ["The conductivity isn't settled, since the fitted force constants miss the cubic forces by 44.6%, where the limit is 25%. That is a failure of the fit, which in a magnet or a metal can come of the electrons changing their state as the atoms move.", "The solution itself came to 2.81 W/(m K), as a mean over directions. That and the figures below may be far off, and count as no values. The force constants were fitted to the forces in 62 randomly displaced supercells, without the long-range forces of Born charges, for which the crystal's gap in r²SCAN is too narrow.", "By direction, the solution came to 2.32 W/(m K) in the plane of a and b, and 3.77 along c.", "The forces are those of the ferromagnetic state that was calculated, at 0 K. Its spins then have less symmetry than the crystal, so the fit averages the force constants over their domains, and misses the harmonic forces by 10.2%. Heat that the spins carry is left out, and so is their scattering of phonons. That scattering would lower the lattice's part, above all where the spins are disordered. In our test at 300 K, MnF₂, MnO and MnTe, and NiO and Fe₂O₃ with a U, came out at 0.7 to 1.4 times their measured conductivities, but Cr₂O₃ at 3.4 times.", "The heat capacity is 2.22 MJ/(m³ K). In displacements as large as classical thermal motion's, the cubic forces are 18% of the harmonic ones. The strongest bonds set that figure, which says little of a loosely held atom. Over all the modes, most of which carry little heat, the phonons' widths are on average 3.5% of their frequencies. Four-phonon collisions make 2% of the scattering of those that carry the heat.", "Half of the heat is carried by phonons below 57 cm⁻¹, and nine tenths below 207, in a spectrum that reaches 549. Half is carried by free paths of over 14 nm, in modes that hold 1.3% of the heat capacity. Half is carried by phonons that are faster than 2.6 km/s, and half by those that live longer than 5.6 ps. These medians follow whichever modes still carry the heat, so more scattering can raise them.", "By frequency, in steps of 50 cm⁻¹ from zero, the shares of the heat are 43, 28, 11, 7, 3, 3 and 1%, with 4% above 350. By branch, counted from the lowest at each wavevector, the first 6 carry 17, 22, 25, 2, 1 and 1%, and the other 60 together 33%.", "These are the 8 modes with the largest shares of the heat on this mesh of 375 wavevectors, each with its number of equivalent wavevectors, its frequency, speed and lifetime, and their joint share: branch 3 at q = (1/5, 0, 0), ×6, 38 cm⁻¹, 4.8 km/s, 24 ps, 8.5%; branch 3 at q = (0, 0, 1/5), ×2, 31 cm⁻¹, 5.2 km/s, 38 ps, 4.0%; branch 2 at q = (1/5, 0, 1/5), ×6, 29 cm⁻¹, 3.0 km/s, 26 ps, 2.9%; branch 3 at q = (0, 1/5, 1/5), ×6, 47 cm⁻¹, 4.5 km/s, 12 ps, 2.9%; branch 2 at q = (0, 1/5, 1/5), ×6, 29 cm⁻¹, 2.9 km/s, 26 ps, 2.7%; branch 2 at q = (1/5, 0, 0), ×6, 21 cm⁻¹, 2.8 km/s, 19 ps, 2.2%; branch 1 at q = (1/5, 0, 0), ×6, 19 cm⁻¹, 2.5 km/s, 23 ps, 2.2%; branch 3 at q = (1/5, 0, 1/5), ×6, 45 cm⁻¹, 4.4 km/s, 7.8 ps, 1.9%. The modes nearest Γ also stand for the longer waves that the mesh misses, so their shares, and those of the lowest frequencies, depend on the mesh.", "It would be 2% higher without four-phonon scattering, the same with one isotope of each element, and the same by relaxation times. Tunnelling between modes gives 15% of it, or 0.42 W/(m K), which is left out of the shares of the heat above. Our own correction for the longest sound waves, which phono3py's mesh samples poorly, gives 11% of the conductivity. In grains of 100 nm, whose walls scatter every phonon, it is 2.27 W/(m K), or 81% as much. That includes 0.42 W/(m K) of tunnelling, which was calculated again with the walls' scattering added to the modes' widths. Of the heat in those grains, tunnelling aside, half is carried below 68 cm⁻¹ and nine tenths below 260, and the lowest three branches carry 55%. With tunnelling, the conductivity within such a grain is 1.78 W/(m K) along a, 1.78 along b and 3.25 along c. Tunnelling isn't calculated again for the mean values without four-phonon scattering and with one isotope of each element, but is held at 0.42 W/(m K).", "By the fitted force constants, the lowest optical mode at Γ is 88 cm⁻¹, with 99% of its kinetic energy on Ba; and the lowest mode of the waves that double the cell, at q = (1/2, 0, 1/2), is 56 cm⁻¹, moving the atoms mostly perpendicular to c, with 72% of its kinetic energy on Ba, 12% on O and 11% on Rh. A mode can be low because its atoms are heavy, so these shares needn't show which atom is held most loosely.", "A separate calculation of its harmonic spectrum, by frozen waves, found no imaginary mode at its own wavevectors.", "The remaining notes are on the crystal's structure and ground state.", "The magnetic order is undecided, since the lowest states are too close to rank with confidence.", "A distortion to a lower symmetry strains the crystal by up to 0.7% and shifts atoms by up to 0.04 Å, which is averaged out in the structure that is given.", "Without a U, the gap in r²SCAN of a compound with moments on an open d shell can be several times too narrow.", "The ground state leaves out spin–orbit coupling, which is strong on Rh, and can change or remove the moments, and with them the order and any gap."]}, "run_times": {"this_property": ["Drawing of randomly displaced supercells: 3 s on 4 vCPUs (AMD EPYC).", "r²SCAN single point, 68 runs (spin-polarised): from 1.7 min (66 atoms, 18 k-points) to 20 min (110 atoms, 18 k-points) on 16 vCPUs (AMD EPYC), summing to 5.4 h.", "phono3py and FourPhonon, phonon Boltzmann transport with three-phonon scattering and randomly sampled four-phonon processes, after a fit of force constants to given forces (22 atoms, 375 three-phonon q-points): 7.0 min on 16 vCPUs (AMD EPYC).", "Together these used 88 vCPU-hours."]}}